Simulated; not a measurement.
{"material": "amorphous Si₉₅H₅ at 2.381 g/cm³", "nominal_atomic_percent": {"H": 5.0, "Si": 95.0}, "how_its_cells_were_made": "Learned potentials (NEPs) cooled 6 melts of about 104 atoms (starting temperature 1900 to 2200 K) at 4.2 to 280 K/ps, at the stated density. Of several coolings of each, the amorphous one of lowest energy was annealed by the learned potential PET-MAD. The amorphous ones were 5 from NEP89 and 1 from the NEP fitted to PBEsol. VASP, in r²SCAN+rVV10 without spin, then relaxed each glass's atoms at 0 K. Springs hindered gas molecules from forming while it was hot. The density is an input. So fast a quench leaves far more dangling bonds than a real film has, and the composition may really crystallise or unmix.", "cell": "Number 4 of 6. One cell's values scatter about the glass's.", "atoms_in_the_cell": {"H": 4, "Si": 97}, "structure": {"method": "A learned potential's quench, last relaxed in r²SCAN+rVV10 by our DFT code.", "cubic_cell_side_angstrom": 12.392, "positions_angstrom": {"H": [[10.15, 3.44, 5.65], [1.32, 4.78, 2.05], [8.27, 4.32, 6.45], [11.12, 2.48, 3.67]], "Si": [[3.96, 9.37, 1.88], [10.08, 10.01, 12.0], [8.16, 3.19, 10.72], [0.4, 2.52, 8.43], [6.04, 10.66, 6.33], [2.07, 9.85, 6.99], [7.25, 8.63, 9.81], [0.45, 5.04, 11.36], [4.66, 11.42, 11.0], [0.19, 10.47, 1.97], [11.03, 6.32, 4.78], [10.69, 7.42, 1.57], [3.68, 3.32, 1.32], [6.11, 9.46, 0.96], [10.42, 7.74, 11.69], [3.28, 3.18, 3.74], [8.76, 11.25, 8.56], [6.99, 0.69, 1.14], [12.29, 11.22, 9.0], [0.05, 7.28, 10.7], [5.13, 6.31, 11.94], [3.66, 5.17, 4.87], [10.18, 10.72, 1.88], [7.95, 2.06, 7.43], [11.45, 3.87, 9.81], [3.23, 0.78, 8.49], [4.06, 8.95, 4.15], [7.09, 4.92, 5.77], [6.13, 7.9, 3.96], [11.48, 12.05, 5.13], [9.65, 9.87, 6.74], [2.32, 4.81, 9.86], [0.43, 7.81, 4.45], [8.46, 6.86, 10.7], [0.42, 8.15, 2.16], [0.47, 10.08, 5.26], [9.38, 8.01, 5.19], [2.25, 2.44, 9.87], [6.49, 1.79, 4.14], [5.89, 12.21, 3.0], [9.34, 8.83, 2.94], [2.23, 2.0, 12.29], [1.84, 8.63, 11.45], [9.33, 0.53, 1.68], [1.18, 10.75, 12.28], [10.91, 1.02, 12.37], [3.08, 0.72, 6.12], [3.0, 12.21, 0.06], [11.0, 4.52, 6.24], [2.21, 11.11, 8.93], [1.57, 2.22, 5.0], [6.85, 4.14, 3.58], [10.13, 2.08, 10.48], [5.03, 4.21, 6.61], [10.26, 5.28, 8.32], [0.32, 0.97, 3.51], [6.67, 11.32, 12.12], [9.68, 2.08, 3.43], [5.83, 2.68, 0.44], [1.34, 5.77, 7.88], [2.61, 7.58, 7.15], [8.47, 1.33, 5.28], [4.44, 7.8, 8.52], [5.2, 5.8, 3.24], [2.47, 7.69, 1.1], [4.45, 5.81, 9.82], [7.34, 6.3, 0.28], [0.24, 1.99, 1.24], [7.28, 7.23, 5.85], [3.79, 10.78, 5.68], [7.15, 10.44, 4.18], [7.76, 4.03, 0.46], [5.96, 2.46, 10.42], [10.72, 5.39, 2.58], [11.72, 9.37, 7.64], [2.64, 7.24, 4.89], [8.86, 4.02, 2.47], [11.82, 7.09, 8.45], [8.13, 5.02, 9.26], [8.27, 10.52, 10.67], [1.67, 11.47, 3.5], [5.85, 4.25, 8.83], [3.56, 9.43, 10.05], [11.85, 0.56, 7.44], [6.88, 12.32, 7.72], [9.8, 0.93, 8.45], [4.69, 2.23, 5.42], [9.18, 11.49, 5.07], [3.81, 5.71, 1.32], [11.67, 11.48, 11.23], [0.08, 4.35, 1.32], [6.42, 8.62, 7.57], [7.43, 7.92, 2.02], [5.35, 0.48, 9.33], [3.65, 11.64, 2.23], [5.48, 8.51, 11.35], [0.81, 3.84, 6.58]]}}, "density": {"method": "It's an input.", "g_per_cm3": 2.38}, "pressure": {"method": "The static pressure at that density, in r²SCAN+rVV10 by our DFT code.", "known_error": "It was within 1.5 GPa of VASP's in 19 films. It depends on the quench, and isn't a prediction of a deposited film's stress.", "gpa": 1.7}, "thermal_conductivity": {"method": "Calculated by the harmonic theory of Allen and Feldman, in r²SCAN+rVV10 without spin, by our plane-wave PAW DFT code. That relaxed the cell's atoms again at its volume, to 0.003 eV/Å, and found its force constants by perturbation theory, at 500 eV and the k-point (¼, ¼, ¼). They were interpolated to 4×4×4 wavevectors. The long-ranged forces of the Born charges are left out in this cell, where the filled and empty levels at that k-point, which may be a defect's, lie within 0.5 eV, and the levels there are smeared by 0.05 eV. A mode's diffusivity sums its couplings to the others by the heat flux, and we gave that sum's delta function a Gaussian's standard deviation of 1.1 meV, which is four spacings of the lower half of the modes. The modes have Bose–Einstein statistics, and the structure is frozen at every temperature. Anharmonicity, the long free paths of sound waves, any electrons' heat and a film's interfaces are left out.", "known_error": "It failed its check, and can read far too low. For 17 films of silicon nitride, silicon and carbon at room temperature, it gave a median 0.7 of the measured value, and 0.4 to 1.0 for eight in ten. It told them apart no better than one constant does. Hydrogenated silicon came out at a third of the measured value, and a bulk diamond-like carbon at under a tenth. Three carbon films read 0.8 to 1.5 at room temperature, and 0.4 to 0.9 at 100 K.", "cautions": ["Some of these results are doubtful; see the notes after them."], "at_300_k_w_per_m_k": 0.728, "along_x_y_and_z_at_300_k_w_per_m_k": [0.703, 0.752, 0.729], "by_temperature_w_per_m_k": {"100 K": 0.444, "150 K": 0.578, "200 K": 0.655, "250 K": 0.7, "300 K": 0.728, "400 K": 0.759, "500 K": 0.774, "600 K": 0.783}, "notes_on_the_results": {"cautions": ["In this cell, halving or doubling the Gaussian changes the value at 300 K by 12%.", "In this cell, halving or doubling the Gaussian changes the value at 100 K by 18%."]}}, "run_times": ["r²SCAN+rVV10 relaxation, perturbation theory and Allen–Feldman sums in our DFT code (101 atoms): 1,201 s on 16 vCPUs (AMD EPYC)."]}